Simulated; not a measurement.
{"material": "amorphous SiO₂/largely crystalline HfO₂ with an oxide layer of 50% Ga and 50% Ta", "family": "dipole layers between amorphous silica and largely crystalline hafnia", "design": {"dopant": "Ta", "codopant": "Ga", "share": 50}, "added_cations_1e14_per_cm2": {"Ga": 3.63, "Ta": 3.63}, "method": "Learned potentials made this structure. NEP89 quenched the two films, and PET-MAD relaxed them, and then, with every mass set to 25 u, melted the middle of the stack at 5000 K, held it at 3200 K for 4.5 ps, cooled it to 1400 K in 9 ps and then to 100 K, and relaxed it. r²SCAN at 500 eV (PAW, Γ point, dipole correction) then relaxed it for up to 12 steps, towards 0.12 eV/Å. Atoms tagged 0 stayed where the potentials put them, and those tagged 2 moved as one body. The undoped stacks' and crystalline oxides' values were calculated beforehand in the DFT code, with the same PAW files. A threshold shift is the vacuum step of a blank, which is the same stack with a layer of HfO₂, less this stack's.", "check_against_measurements": "This method missed its check: for six elements, differences between mean shifts were 0.32 V off, where 0.25 was allowed and predicting no change gives 0.44. That supports a large change's direction, and not its size. The other quantities are unchecked. No measured shift was compared for Ga.", "limits": "There is no silicon channel, gate metal or fixed charge, and the layer was put at the interface by hand. The potentials have no explicit long-range electrostatics. PET-MAD's energies favour large dipoles more than r²SCAN's do, so it probably exaggerates differences between layers. The slab's free faces can set its gap. The melt's height is fixed by an assumed volume for each oxide, which the added thickness mostly repeats.", "note": "This is one small glass. Its step scatters from glass to glass by 0.6 to 1.2 V, depending on the layer, so only the mean of many is a prediction. A state's shares are as the DFT code divides it among the atoms, and another division would give other shares.", "zero_of_the_shifts": "The blank only adds HfO₂ to HfO₂, which should shift nothing, yet its vacuum step lies 0.26 ± 0.05 V from that of the stack with no layer, for an unknown cause. So the zero of these shifts is unsure by about that much, and those from the blank were mostly more negative than the measured ones.", "threshold_shift_of_all_cells_V": {"mean": 0.022, "standard_error": 0.058, "cells": 127, "mean_from_the_stack_with_no_layer": 0.29}, "r2SCAN": {"vacuum_step_hafnia_less_silica_eV": -2.396, "slab_gap_eV": 2.242, "highest_filled_state_shares": {"O": 0.92, "Si": 0.08, "Hf": 0.0, "Ta": 0.0, "Ga": 0.0}, "lowest_empty_state_shares": {"O": 0.35, "Si": 0.0, "Hf": 0.12, "Ta": 0.52, "Ga": 0.01}, "threshold_shift_V": 0.555, "largest_force_left_eV_per_angstrom": 0.109, "dopants": {"Ga": {"effective_coordination_number": 4.15, "oxygen_bond_angstrom": 1.872, "share_of_its_oxygens_on_Si": 0.33, "share_of_its_oxygens_on_Hf": 0.56}, "Ta": {"effective_coordination_number": 4.51, "oxygen_bond_angstrom": 1.909, "share_of_its_oxygens_on_Si": 0.06, "share_of_its_oxygens_on_Hf": 0.69}}, "Si_O_Si_bridges": 41, "oxygens_on_one_Si": 13, "O_O_bonds": 0}, "structure_from_the_learned_potentials": {"cell_angstrom": [10.5, 10.5, 29.0], "elements": "O Si O Si O O Si Si O Si O Si O O O O Si O O O O Si Si O O O Si O O O O O Si O O O O Si O O O O Si O O Si Si Si O O O Si O O Si O O O O O O Si Si O O O O O Si Si Si Si O Hf O O Hf O O O Hf Hf O O O Hf O Hf O Hf O O Hf O O O O Hf O O O O O Hf Hf O O Hf Hf O O Hf Hf O Hf O O Hf O O O O O O O O Hf O Hf O Hf O O O O O O Hf O O O Hf Hf Hf Ta Ga O O Ta O O O O O O O O Ta O Ga Ta Ga O O O Ga O O", "tags": "001110000111110001010111100110010101011101101011111100110110000000000011112222222112121111212222121111112121222222222121111222211122121211112111111111111111111111111111", "positions_angstrom": [[10.264, 2.8, 5.319], [2.263, 7.018, 6.863], [4.274, 8.915, 9.817], [8.298, 8.576, 10.929], [3.689, 6.589, 10.718], [3.798, 2.827, 8.108], [10.419, 5.594, 7.359], [8.931, 3.667, 5.828], [3.517, 6.931, 5.86], [6.624, 5.288, 14.308], [2.826, 1.768, 10.364], [3.292, 3.1, 9.585], [8.279, 4.286, 11.392], [5.509, 0.662, 10.593], [2.628, 7.058, 8.444], [5.298, 7.05, 7.684], [6.586, 6.3, 8.276], [8.231, 7.029, 11.388], [7.691, 7.498, 8.341], [6.563, 5.737, 9.844], [1.378, 5.684, 6.68], [9.927, 0.267, 12.267], [4.661, 0.149, 14.42], [9.232, 2.464, 9.83], [0.339, 0.143, 10.92], [4.754, 1.205, 6.167], [3.985, 2.627, 6.504], [6.912, 9.052, 10.302], [9.53, 8.785, 9.738], [5.816, 10.239, 8.137], [1.142, 0.468, 5.949], [9.052, 5.644, 18.29], [9.658, 3.0, 8.389], [4.047, 1.067, 13.22], [2.437, 2.69, 5.955], [3.947, 2.179, 19.831], [10.167, 6.987, 8.135], [7.341, 5.622, 11.3], [2.322, 4.421, 9.703], [5.692, 9.469, 13.933], [7.506, 3.908, 5.041], [1.741, 8.476, 10.412], [5.621, 9.839, 9.7], [3.308, 9.922, 7.259], [0.302, 3.663, 11.711], [5.055, 7.336, 6.097], [0.622, 9.496, 9.83], [9.093, 8.207, 7.996], [4.408, 3.833, 10.643], [8.769, 9.57, 12.146], [9.18, 9.359, 7.006], [3.29, 5.047, 10.893], [1.452, 8.335, 6.355], [1.031, 9.946, 8.355], [3.111, 7.792, 9.8], [2.587, 4.923, 12.321], [5.306, 8.948, 5.873], [0.52, 5.154, 16.347], [6.442, 5.515, 12.659], [5.923, 6.235, 5.231], [10.247, 4.506, 8.541], [1.723, 9.815, 6.934], [6.281, 4.722, 5.802], [6.855, 5.044, 7.292], [4.933, 3.802, 5.874], [8.547, 2.899, 7.21], [9.44, 5.187, 6.137], [0.447, 2.175, 7.804], [0.943, 2.064, 6.234], [4.836, 10.209, 6.831], [1.15, 4.43, 12.851], [9.348, 3.067, 11.332], [7.47, 2.621, 19.913], [9.345, 1.738, 19.916], [0.5, 6.424, 23.895], [0.495, 8.865, 23.957], [9.25, 2.477, 23.534], [2.246, 6.473, 21.937], [3.996, 6.422, 23.894], [2.247, 1.225, 21.953], [2.246, 7.719, 23.526], [7.4, 4.019, 18.384], [2.144, 9.209, 18.225], [9.246, 9.198, 22.144], [6.226, 6.735, 14.982], [5.749, 2.477, 23.534], [5.706, 8.057, 18.545], [5.756, 1.426, 19.725], [1.816, 6.297, 18.268], [5.659, 6.471, 19.834], [5.744, 6.477, 21.936], [0.242, 0.135, 20.106], [0.499, 5.06, 22.419], [2.247, 3.943, 22.137], [7.498, 8.865, 23.959], [0.497, 3.622, 23.953], [6.136, 5.662, 17.938], [9.247, 7.721, 23.527], [7.493, 0.069, 20.292], [7.455, 7.791, 20.101], [0.551, 5.412, 20.253], [3.06, 5.118, 15.721], [3.986, 7.576, 16.766], [9.205, 6.877, 19.861], [3.997, 10.312, 22.435], [9.026, 7.95, 14.619], [9.25, 6.473, 21.94], [2.587, 3.397, 19.974], [7.498, 10.313, 22.437], [5.749, 3.948, 22.14], [7.498, 1.18, 23.912], [2.248, 2.475, 23.535], [0.497, 10.312, 22.435], [9.251, 3.943, 22.135], [7.5, 5.059, 22.416], [0.5, 1.178, 23.911], [3.995, 8.864, 23.955], [9.82, 6.188, 14.924], [3.998, 1.178, 23.91], [3.24, 10.059, 15.095], [3.764, 7.579, 19.906], [3.9, 5.002, 20.291], [8.954, 0.529, 18.192], [5.748, 9.202, 22.147], [7.501, 3.622, 23.949], [5.748, 1.229, 21.953], [5.746, 7.72, 23.526], [0.36, 2.307, 16.151], [7.367, 9.31, 18.674], [5.718, 0.044, 18.264], [3.997, 5.059, 22.418], [2.246, 9.198, 22.144], [0.53, 7.995, 19.951], [9.248, 1.224, 21.954], [9.248, 8.425, 18.366], [7.495, 6.425, 23.89], [5.792, 2.856, 17.978], [4.074, 9.245, 18.764], [7.35, 5.219, 20.238], [0.565, 2.862, 19.992], [3.996, 3.62, 23.951], [0.248, 4.511, 18.401], [1.326, 9.703, 15.098], [7.48, 9.174, 14.822], [9.146, 1.578, 16.519], [4.118, 1.266, 11.499], [5.628, 0.968, 15.427], [5.774, 4.085, 14.939], [0.325, 9.524, 18.601], [1.27, 7.7, 15.43], [7.062, 8.648, 16.646], [8.235, 5.117, 14.629], [7.789, 2.808, 16.41], [0.372, 10.441, 13.543], [8.526, 0.341, 15.265], [0.334, 5.726, 13.354], [1.497, 3.45, 14.086], [2.414, 6.62, 16.532], [3.523, 2.479, 15.981], [5.49, 2.663, 16.086], [2.002, 3.423, 15.92], [2.052, 6.892, 20.077], [4.253, 10.295, 20.351], [2.085, 3.653, 17.991], [9.195, 1.727, 12.287], [5.856, 7.103, 16.728], [0.372, 10.219, 16.736], [9.33, 3.074, 18.252]]}, "structure_after_r2SCAN": {"cell_angstrom": [10.5, 10.5, 29.0], "elements": "O Si O Si O O Si Si O Si O Si O O O O Si O O O O Si Si O O O Si O O O O O Si O O O O Si O O O O Si O O Si Si Si O O O Si O O Si O O O O O O Si Si O O O O O Si Si Si Si O Hf O O Hf O O O Hf Hf O O O Hf O Hf O Hf O O Hf O O O O Hf O O O O O Hf Hf O O Hf Hf O O Hf Hf O Hf O O Hf O O O O O O O O Hf O Hf O Hf O O O O O O Hf O O O Hf Hf Hf Ta Ga O O Ta O O O O O O O O Ta O Ga Ta Ga O O O Ga O O", "tags": "001110000111110001010111100110010101011101101011111100110110000000000011112222222112121111212222121111112121222222222121111222211122121211112111111111111111111111111111", "positions_angstrom": [[10.264, 2.8, 5.319], [2.263, 7.018, 6.863], [4.212, 8.922, 9.804], [8.221, 8.59, 10.864], [3.632, 6.576, 10.722], [3.798, 2.827, 8.108], [10.419, 5.594, 7.359], [8.931, 3.667, 5.828], [3.517, 6.931, 5.86], [6.186, 5.512, 14.184], [2.626, 1.758, 10.206], [3.141, 3.115, 9.522], [8.043, 4.299, 11.42], [5.358, 0.679, 10.608], [2.628, 7.058, 8.444], [5.298, 7.05, 7.684], [6.586, 6.3, 8.276], [8.128, 7.049, 11.359], [7.691, 7.498, 8.341], [6.455, 5.746, 9.812], [1.378, 5.684, 6.68], [9.767, 0.339, 12.18], [4.206, 0.358, 14.292], [9.082, 2.494, 9.784], [0.251, 0.17, 10.891], [4.754, 1.205, 6.167], [3.985, 2.627, 6.504], [6.825, 9.078, 10.285], [9.489, 8.783, 9.717], [5.816, 10.239, 8.137], [1.142, 0.468, 5.949], [8.403, 6.033, 18.073], [9.658, 3.0, 8.389], [3.566, 1.229, 13.082], [2.437, 2.69, 5.955], [3.378, 2.732, 19.793], [10.167, 6.987, 8.135], [7.178, 5.679, 11.273], [2.253, 4.487, 9.604], [5.202, 9.672, 13.753], [7.506, 3.908, 5.041], [1.683, 8.476, 10.418], [5.536, 9.87, 9.697], [3.308, 9.922, 7.259], [0.088, 3.774, 11.56], [5.055, 7.336, 6.097], [0.578, 9.508, 9.821], [9.093, 8.206, 7.978], [4.188, 3.753, 10.738], [8.647, 9.633, 12.051], [9.173, 9.362, 6.997], [3.138, 5.056, 10.884], [1.452, 8.335, 6.355], [1.031, 9.946, 8.355], [3.063, 7.794, 9.81], [2.299, 5.04, 12.245], [5.306, 8.948, 5.873], [-0.034, 5.516, 16.168], [6.152, 5.673, 12.528], [5.923, 6.235, 5.231], [10.247, 4.506, 8.541], [1.723, 9.815, 6.934], [6.281, 4.722, 5.802], [6.855, 5.044, 7.292], [4.933, 3.802, 5.874], [8.547, 2.899, 7.21], [9.44, 5.187, 6.137], [0.447, 2.175, 7.804], [0.943, 2.064, 6.234], [4.836, 10.209, 6.831], [0.832, 4.597, 12.727], [9.146, 3.123, 11.271], [6.806, 3.052, 19.771], [8.649, 2.141, 19.7], [-0.217, 6.877, 23.679], [-0.222, 9.319, 23.741], [8.532, 2.931, 23.318], [1.528, 6.926, 21.721], [3.278, 6.876, 23.678], [1.53, 1.678, 21.737], [1.528, 8.172, 23.31], [6.745, 4.429, 18.241], [1.483, 9.577, 17.868], [8.529, 9.651, 21.928], [5.742, 6.967, 14.799], [5.031, 2.931, 23.318], [5.022, 8.491, 18.311], [5.095, 1.843, 19.511], [1.212, 6.62, 18.1], [4.992, 6.938, 19.605], [5.026, 6.93, 21.72], [-0.436, 0.532, 19.911], [-0.218, 5.513, 22.202], [1.529, 4.396, 21.921], [6.78, 9.319, 23.743], [-0.22, 4.075, 23.737], [5.479, 6.061, 17.763], [8.529, 8.174, 23.311], [6.793, 0.488, 20.078], [6.778, 8.195, 19.862], [-0.192, 5.807, 20.034], [2.516, 5.333, 15.602], [3.384, 7.818, 16.526], [8.554, 7.27, 19.629], [3.28, 10.765, 22.219], [8.475, 8.171, 14.461], [8.532, 6.926, 21.724], [1.891, 3.797, 19.83], [6.781, 10.767, 22.221], [5.031, 4.401, 21.924], [6.781, 1.633, 23.696], [1.53, 2.928, 23.319], [-0.22, 10.765, 22.219], [8.533, 4.397, 21.919], [6.783, 5.513, 22.2], [-0.217, 1.632, 23.695], [3.278, 9.317, 23.739], [9.364, 6.447, 14.664], [3.281, 1.631, 23.694], [2.861, 10.293, 15.093], [3.107, 8.049, 19.694], [3.101, 5.499, 20.09], [8.286, 0.894, 17.998], [5.031, 9.655, 21.931], [6.783, 4.076, 23.733], [5.03, 1.682, 21.737], [5.029, 8.173, 23.31], [-0.227, 2.693, 16.064], [6.688, 9.713, 18.45], [5.046, 0.459, 18.043], [3.279, 5.512, 22.202], [1.529, 9.651, 21.928], [-0.078, 8.376, 19.704], [8.531, 1.678, 21.738], [8.593, 8.825, 18.178], [6.778, 6.878, 23.674], [5.188, 3.223, 17.801], [3.395, 9.686, 18.519], [6.667, 5.649, 20.035], [-0.132, 3.246, 19.789], [3.279, 4.074, 23.735], [-0.421, 4.861, 18.171], [0.94, 9.978, 15.156], [6.987, 9.448, 14.632], [8.577, 1.858, 16.289], [3.93, 1.377, 11.39], [5.194, 1.207, 15.237], [5.262, 4.336, 14.756], [-0.338, 9.908, 18.416], [0.72, 7.985, 15.253], [6.465, 8.978, 16.445], [7.785, 5.336, 14.561], [7.14, 2.998, 16.193], [0.134, 10.588, 13.52], [8.036, 0.623, 15.003], [-0.038, 5.89, 13.159], [1.07, 3.623, 13.991], [1.818, 6.854, 16.356], [3.027, 2.653, 15.925], [5.072, 2.896, 15.897], [1.542, 3.641, 15.826], [1.449, 7.253, 19.855], [3.509, 10.756, 20.099], [1.457, 3.986, 17.847], [9.026, 1.789, 12.221], [5.249, 7.442, 16.482], [-0.308, 10.641, 16.57], [8.628, 3.473, 18.052]]}, "run_times": ["melt and quench of 2 cells with the learned potential PET-MAD, 64 runs (168 atoms): 1,980 to 5,431 s each on 4 vCPUs (AMD EPYC, Intel Xeon).", "r²SCAN relaxation, 128 runs (168 atoms): 87 to 1,129 s each on 16 vCPUs (AMD EPYC, Intel Xeon).", "HSE06 single point, 4 runs (168 atoms): 411 to 964 s each on 16 vCPUs (AMD EPYC, Intel Xeon)."]}